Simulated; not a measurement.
{"formula": "Rb3Dy3US8", "space_group": "R-3m", "property": "band gap", "method": {"name": "HSE06, without phonons or spin–orbit coupling", "program": "our DFT code", "known_error": "We have no test on such magnets, and in our tests on four magnetic dioxides of actinides HSE06 missed the measured gap by 0.3 eV on average."}, "notes": ["Whether the gap is direct is judged in the zone of the magnetic cell, which is twice as large as the crystal's primitive cell and folds its bands.", "Real 4f levels can lie within the gap, and absorb light below it.", "HSE06 with spin–orbit coupling isn't set up here for magnets.", "Spin–orbit coupling, which is left out, splits a partly filled f shell, and may change this gap markedly.", "The remaining notes are on the crystal's structure and ground state.", "Dy is calculated as trivalent, with its 4f electrons held in the core, so their moment and levels are left out. Its PAW file is pslibrary's, regenerated with an added f projector that was set by agreement with VASP.", "A partly filled 5f shell has several states in r²SCAN, and a calculation can end in one that is up to 0.1 eV per atom above the lowest, with another gap and another ranking of the magnetic orders.", "The ground state's moments on uranium are the spins alone, without the orbital moments that spin–orbit coupling brings. The real moments on uranium, and their order, may be quite different, or they may vanish.", "r²SCAN puts the filled 5f levels of uranium too high and the empty ones too low, so the real gap may be much wider than r²SCAN's.", "r²SCAN+rVV10 can choose the wrong magnetic order, or give one to a crystal that really has none."], "caution": "The crystal's structure or ground state is in some doubt; see the notes after the results.", "structure": {"cell": {"a": 8.02, "c": 23.146}, "sites": [["Rb", "9d", 0.5, 0, 0.5], ["Dy", "9e", 0.5, 0, 0], ["U", "3a", 0, 0, 0], ["S", "6c", 0, 0, 0.2696], ["S", "18h", 0.1652, 0.8348, 0.0634]], "relaxed_in": "r²SCAN+rVV10", "starting_structure": "a calculated one from the Alexandria database"}, "values": {"band_gap_eV": 2.73, "gap_type": "direct", "least_direct_gap_eV": 2.73, "band_gap_with_spin_orbit_eV": null}, "ground_state": {"method": "r²SCAN+rVV10", "program": "our DFT code", "energy_above_hull_meV_per_atom": 10, "band_gap_eV": 0.8, "magnetic_order_without_4f_moments": "antiferromagnetic"}, "notes_on_the_results": {"notes": ["The remaining notes are on the crystal's structure and ground state.", "A further run in VASP shows that spin–orbit coupling may open, close or invert a gap in the ground state."]}, "run_times": {"this_property": ["Our DFT code, HSE06 single point with band energies, with its SCF unconverged (30 atoms, 8 k-points, bands at 5 k-points, spin-polarised): 1.8 min on 32 vCPUs (AMD EPYC).", "Our DFT code, HSE06 single point with band energies, 2 runs (30 atoms, 8 k-points, bands at 5 k-points, spin-polarised): 16 to 17 min each on 32 vCPUs.", "Our DFT code, PBEsol+U single point, 2 runs (30 atoms, 4 k-points, spin-polarised): 47 s to 13 min each on 4 vCPUs (Intel Xeon).", "Our DFT code, PBEsol+U search for the lowest filling of the orbitals (30 atoms, 4 k-points, spin-polarised, light settings): 9.8 min on 4 vCPUs (Intel Xeon).", "Together these used 20 vCPU-hours."]}}